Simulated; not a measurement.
{"formula": "TaNi3S4", "space_group": "P-43m", "property": "plasma frequency and Fermi velocity", "method": {"name": "r²SCAN", "program": "The DFT code and BoltzTraP2 26.3.1", "known_error": "In our tests on 28 metals, its plasma frequencies missed the measured ones by 13% in the median and were mostly too high, most of all in the magnets Fe and FeSn, at 1.7 and 2.6 times the measured."}, "notes": ["BoltzTraP2 interpolated the bands from 5850 irreducible k-points. The sums over the Fermi surface are at 300 K, without spin–orbit coupling. The plasma frequency is Drude's, unscreened. All electrons are taken to have one mean free path λ, which isn't calculated. Correlations that make electrons heavier are left out.", "These are the figures of the magnetic order that is given, and can change much with that order.", "The remaining notes are on the crystal's structure and ground state.", "Without a U, r²SCAN can turn an insulating sulfide or selenide with moments into a metal, as r²SCAN did GaV₄S₈ in our tests, though most such metals had no gap in HSE06 either.", "r²SCAN can give a metal moments that are too large, or that the real one lacks, and can choose the wrong order."], "structure": {"cell": {"a": 5.349}, "sites": [["Ni", "3c", 0, 0.5, 0.5], ["Ta", "1b", 0.5, 0.5, 0.5], ["S", "4e", 0.2513, 0.2513, 0.2513]], "relaxed_in": "r²SCAN", "starting_structure": "a calculated one from the Alexandria database"}, "values": {"plasma_frequency_eV": 1.31, "rms_fermi_velocity_1e5_m_per_s": 2.08, "resistivity_times_mean_free_path_1e-16_ohm_m2": 65.7, "spin_polarisation_of_current_percent": -100}, "ground_state": {"method": "r²SCAN", "program": "dft", "energy_above_hull_meV_per_atom": 104, "magnetic_order": "ferromagnetic"}, "notes_on_the_results": {"notes": ["The mean plasma frequency is 0.00 eV for the majority spin and 1.31 eV for the minority spin, which add in squares. In these sums the two spins have 0.00 and 0.29 states per eV and atom. With one relaxation time, the current's spin polarisation is 100%, in favour of the minority spin."]}, "run_times": {"this_property": ["r²SCAN single point with band energies, 2 runs (8 atoms, 256 k-points, spin-polarised): 24 s (bands at 60 k-points) and 26 s (bands at 28 k-points) on 4 vCPUs (Intel Xeon).", "r²SCAN single point with band energies, 21 runs (8 atoms, 256 k-points, spin-polarised): from 17 s (bands at 703 k-points) to 63 s (bands at 732 k-points) on 16 vCPUs, summing to 12 min.", "BoltzTraP2, band interpolation and Boltzmann transport, 6 runs (8 atoms, 10 bands): from 4 s (28 irreducible k-points) to 80 s (2,109 irreducible k-points) on 4 vCPUs (AMD EPYC), summing to 1.9 min.", "BoltzTraP2, band interpolation and Boltzmann transport (8 atoms, 10 bands, 5,850 irreducible k-points): 6.2 min on 32 vCPUs (Intel Xeon).", "Together these used 6.7 vCPU-hours."]}}